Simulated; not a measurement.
{"formula": "LiGaZrCl6", "space_group": "P-31c", "property": "band gap", "method": {"name": "HSE06, without phonons or spin–orbit coupling, but for the values that name the coupling", "program": "dft", "known_error": "In our tests on 31 oxides and halides of Zn, Cd, Ga, In, Ge, Sn or Sb, HSE06's gap was nearly always narrower than the measured one, by 0.55 eV on average."}, "values": {"band_gap_eV": 2.96, "gap_type": "indirect", "valence_top_at": "Γ", "conduction_bottom_at": "M", "least_direct_gap_eV": 3.2, "least_direct_gap_at": "Γ", "band_gap_with_spin_orbit_eV": 2.96}, "structure": {"cell": {"a": 6.499, "c": 12.544}, "sites": [["Li", "2c", "1/3", "2/3", 0.25], ["Ga", "2b", 0, 0, 0], ["Zr", "2d", "2/3", "1/3", 0.25], ["Cl", "12i", 0.0076, 0.3723, 0.6361]], "relaxed_in": "r²SCAN+rVV10", "starting_structure": "a calculated one from the Alexandria database"}, "ground_state": {"method": "r²SCAN+rVV10", "program": "dft", "energy_above_hull_meV_per_atom": 36, "band_gap_eV": 2.31, "magnetic_order": "none"}, "notes_on_the_results": {"notes": ["Spin–orbit coupling doesn't change the gap in r²SCAN on this structure, and so is taken not to change HSE06's."]}, "run_times": {"this_property": ["HSE06 single point with band energies (18 atoms, 32 k-points, bands at 2 k-points): 38 s on 16 vCPUs (Intel Xeon).", "r²SCAN single point, 2 runs (18 atoms): 15 s (32 k-points) and 19 s (108 k-points) on 4 vCPUs (Intel Xeon).", "r²SCAN single point with band energies (18 atoms, 32 k-points, bands at 30 k-points): 7 s on 16 vCPUs (Intel Xeon).", "r²SCAN single point with band energies (18 atoms, 32 k-points, bands at 16 k-points): 23 s on 4 vCPUs (Intel Xeon).", "r²SCAN+SOC single point with band energies (18 atoms, 32 k-points, with a search for the band edges over many further k-points): 29 s on 16 vCPUs (Intel Xeon).", "Together these used 24 vCPU-minutes.", "Of these, the runs added for a study of the band edges with spin–orbit coupling (methods run: r²SCAN, r²SCAN+SOC) used 13 vCPU-minutes.", "A calculation may also rest on runs that weren't added for it."]}}